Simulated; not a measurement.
{"formula": "Sn5BiSb4", "space_group": "I4/mmm", "property": "plasma frequency and Fermi velocity", "method": {"name": "r²SCAN+rVV10", "program": "The DFT code and BoltzTraP2 26.3.1", "known_error": "In our tests on 28 metals, its plasma frequencies missed the measured ones by 13% in the median and were mostly too high, most of all in the magnets Fe and FeSn, at 1.7 and 2.6 times the measured."}, "notes": ["BoltzTraP2 interpolated the bands from 3139 irreducible k-points. The sums over the Fermi surface are at 300 K, without spin–orbit coupling. The plasma frequency is Drude's, unscreened. All electrons are taken to have one mean free path λ, which isn't calculated. Correlations that make electrons heavier are left out."], "values": {"plasma_frequency_eV": 8.18, "rms_fermi_velocity_1e5_m_per_s": 13.2, "resistivity_times_mean_free_path_1e-16_ohm_m2": 10.4, "lowest_plasma_frequency_eV": 8.15, "highest_plasma_frequency_eV": 8.2, "resistivity_times_mean_free_path_along_best_axis_1e-16_ohm_m2": 10.1, "resistivity_times_mean_free_path_along_worst_axis_1e-16_ohm_m2": 11.0}, "structure": {"cell": {"a": 4.35, "c": 30.586}, "sites": [["Sn", "2a", 0, 0, 0], ["Sn", "4e", 0, 0, 0.1996], ["Sn", "4e", 0, 0, 0.3977], ["Bi", "2b", 0, 0, 0.5], ["Sb", "4e", 0, 0, 0.1003], ["Sb", "4e", 0, 0, 0.2993]], "relaxed_in": "r²SCAN+rVV10", "starting_structure": "a calculated one from the Alexandria database"}, "ground_state": {"method": "r²SCAN+rVV10", "program": "dft", "energy_above_hull_meV_per_atom": 23, "magnetic_order": "none"}, "notes_on_the_results": {"notes": ["The plasma frequency is 8.20 eV in the ab plane and 8.15 along c, with a root mean square of 8.18. On their own k-mesh, these sums have 0.42 states per eV and atom at the Fermi level.", "The resistivity times λ is 10.1 × 10⁻¹⁶ Ω m² in the ab plane and 11.0 along c, with a harmonic mean of 10.4."]}, "run_times": {"this_property": ["r²SCAN+rVV10 single point with band energies, 12 runs (10 atoms, 243 k-points): from 6 s (bands at 72 k-points) to 61 s (bands at 1,569 k-points) on 16 vCPUs (AMD EPYC), summing to 5.1 min.", "BoltzTraP2, band interpolation and Boltzmann transport, 6 runs (10 atoms): from 17 s (7 bands, 35 irreducible k-points) to 2.3 min (9 bands, 3,139 irreducible k-points) on 4 vCPUs (AMD EPYC), summing to 4.5 min.", "Together these used 99 vCPU-minutes."]}}